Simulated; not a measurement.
{"step": "HCOOH* → HCO* + OH*", "face": "Ir(100)", "about": "Part of a network of reactions for the thermal atomic layer deposition of Ir on itself. The slab was cut from the crystal at rev-vdW-DF2's lattice (a = 3.859 Å), and is 7.7 Å thick, with its lowest 60% of atoms held. In rev-vdW-DF2 its surface energy is 22% above that of the lowest face that was tried, (111). In rev-vdW-DF2's tests of this slab with Cl, CO and an adatom, a finer k-mesh than the energies' moved an energy of adsorption by up to 0.009 eV (0.5%), a wider cell (where the site was the same) by 0.02 eV (0.9%), and more held layers by 0.06 eV (3.3%), where the percentages are of those energies' mean size. This face is as it was cut. A real clean Ir(100) takes on a denser, nearly hexagonal top layer, which many adsorbates undo, and which wasn't calculated.", "method": "Plane-wave PAW DFT in our DFT code. rev-vdW-DF2 made the structures and vibrations, from starts that learned potentials proposed, and r²SCAN+rVV10, optB88-vdW and RPBE are single points on those structures. optB88-vdW is close kin to rev-vdW-DF2, so their agreement shows little, and RPBE has no dispersion, so it binds large fragments too weakly. A star marks what is adsorbed. Each fragment is alone in its cell on a clean face, where a film that grows is crowded and rough. Energies are electronic, with no zero-point energy unless they say so. The slab is Ir80, with its lowest 48 atoms held, in a cell of 1.19 nm² by 22.5 Å, with a dipole correction. Its k-mesh is 2×2 shifted for structures and 3×3 shifted for energies, which are extrapolated from a Gaussian smearing of 0.2 eV. Each energy had a search for lower electronic states. rev-vdW-DF2's also tested for a magnet, and the other methods have spin only where it found one. Wavenumbers are with the slab held still, so by the reduced mass the stretch of a bond to one of its atoms is too low, by up to about half where that atom is much the lighter. Reactants and products are each at their lowest found, and apart, from runs that aren't among those timed here. Free molecules and solids were relaxed in rev-vdW-DF2 too, in cells and meshes of their own, and each method has one cutoff for them and the slab. Atoms count as bonded within 1.22 times the sum of their covalent radii plus 0.1 Å, and hollows of different stacking aren't told apart.", "search": "The learned potential PET-MAD began 18 scans and 40 guesses with the bonds half made, and refined the lowest, which it also tried at 24 other places. Another learned potential climbed from 32 copies of the lowest tops. DFT tried 2 of the lowest paths, and a lower one may exist. Moves between sites and conformers are taken to be faster than the step. One calculator jumped between all these structures, which is the likely cause of any warning on its trajectory's energy.", "known_errors": ["Against 15 barriers of small molecules on Ru, Rh, Ir and NiAl, derived from measurements (three are those of functionals that match molecular beams, one of them RPBE), the mean absolute error was 0.41 eV (46% of the mean size) in rev-vdW-DF2, 0.50 (55%) in r²SCAN+rVV10, 0.35 (39%) in optB88-vdW and 0.16 (18%) in RPBE. On average rev-vdW-DF2 put the 7 from the gas 0.56 eV (77%) too low, the 5 splittings on the surface 0.29 eV (31%) too low and the 3 recombinations 0.28 eV (22%) too high. In rev-vdW-DF2, 29 differences between them of over 0.2 eV (0.87 on average) were 58% off, and 86% had the right sign. So rev-vdW-DF2 missed our pass mark (0.2 eV and 25%, with differences under 50% off and 85% right in sign). RPBE met it. Trends between faces are barely tested. No measured case had a halogen, a precursor or a large ligand, or was on Mo or a silicide.", "A random 162 steps were searched again on PET-MAD alone, about three times as hard and from another seed. In rev-vdW-DF2 its top was over 0.1 eV lower (about 14% of a typical barrier) in 24, and that much higher in 11. Only 10 of the lower ones were converged saddles that lead to the products, and those were at most 0.5 eV lower.", "As a test of the program alone, VASP made r²SCAN+rVV10 single points on the same structures for 1099 steps of smaller fragments without spin. Its barriers differed from our DFT code's by a mean 0.004 eV (0.6% of their mean size), and by at most 0.03."], "outcome": "The top is a saddle that was converged on DFT's forces, with a negative curvature along its mode. DFT relaxations from its two sides gave the structures before and after it. Those could stop at 0.05 eV/Å, so either may be a shelf and no true minimum.", "top_above_the_reactants_eV": {"rev-vdW-DF2": 0.23, "r²SCAN+rVV10": 0.19, "optB88-vdW": 0.23, "RPBE": 0.49, "range": "0.30 eV, 105% of their mean size (0.04 eV without RPBE)"}, "top_above_the_free_molecule_eV": {"rev-vdW-DF2": -0.62, "r²SCAN+rVV10": -0.86, "optB88-vdW": -0.64, "RPBE": 0.29, "range": "1.15 eV, 191% of their mean size (0.24 eV without RPBE)", "signs": "differ, but only by RPBE's"}, "reaction_energy_eV": {"rev-vdW-DF2": -0.74, "r²SCAN+rVV10": -0.94, "optB88-vdW": -0.69, "RPBE": -0.32, "range": "0.62 eV, 92% of their mean size (0.25 eV without RPBE)", "signs": "agree"}, "rates": {"about": "By transition-state theory, at kT/h over the highest in free energy of the top and the two sides, with no tunnelling, diffusion or count of equivalent paths. Where two fragments meet, a constant is per site, and is to be multiplied by both coverages. The adsorbate's atoms vibrate harmonically on a rigid slab, with imaginary modes and those under 50 cm⁻¹ raised to that, which understates the entropy of what is loosely bound.", "°C": [200, 300, 400], "forward": {"rev-vdW-DF2_zero_point_change_to_the_top_eV": -0.04, "rev-vdW-DF2_prefactor_over_the_top_at_300_°C_per_s": "3.6e+11", "log10_rate_constant_per_s": {"rev-vdW-DF2": [9.6, 9.9, 10.2], "r²SCAN+rVV10": [9.9, 10.2, 10.4], "optB88-vdW": [9.6, 9.9, 10.2], "RPBE": [6.7, 7.6, 8.2], "range": [3.2, 2.6, 2.2], "range_without_RPBE": [0.3, 0.3, 0.2]}}, "backward": {"rev-vdW-DF2_zero_point_change_to_the_top_eV": 0.0, "rev-vdW-DF2_prefactor_over_the_top_at_300_°C_per_s": "1.4e+13", "log10_rate_constant_per_s": {"rev-vdW-DF2": [2.8, 4.6, 5.9], "r²SCAN+rVV10": [1.0, 3.1, 4.6], "optB88-vdW": [3.3, 5.1, 6.3], "RPBE": [4.4, 6.0, 7.1], "range": [3.4, 2.9, 2.5], "range_without_RPBE": [2.3, 2.0, 1.7]}}, "from_the_gas": {"about": "Of an ideal gas that is trapped at every collision, and then either leaves or takes this step, on 15 sites a nm².", "collisions_per_site_and_s_at_10_Pa": [12000.0, 11000.0, 10000.0], "log10_chance_per_collision": {"rev-vdW-DF2": [0.0, -0.1, -0.3], "r²SCAN+rVV10": [0.0, 0.0, 0.0], "optB88-vdW": [0.0, -0.1, -0.3], "RPBE": [-8.0, -7.4, -6.9], "range": [8.0, 7.4, 6.9], "range_without_RPBE": [0.0, 0.1, 0.3]}}}, "in_rev-vdW-DF2": {"apart": {"HCOOH*": "O to 1 Ir", "HCO*": "C to 2 Ir; O to 2 Ir", "OH*": "O to 2 Ir"}, "along_the_path": {"before": {"eV_against_the_top_on_the_structures_mesh": -0.09, "parting_C2–O4_Å": 1.52, "bonded": "O to 1 Ir (×2); C to 1 Ir"}, "top": {"eV_against_the_top_on_the_structures_mesh": 0.0, "parting_C2–O4_Å": 1.87, "bonded": "O to 1 Ir (×2); C to 1 Ir"}, "after": {"eV_against_the_top_on_the_structures_mesh": -0.32, "parting_C2–O4_Å": 2.84, "bonded": "O to 1 Ir (×2); C to 1 Ir"}}, "at_the_top": {"bonds_to_the_slab_Å": {"O1–Ir(s)": [2.11], "C2–Ir(s)": [2.04], "O4–Ir(s)": [2.08]}, "own_bonds_Å": {"O1–C2": 1.29, "C2–H3": 1.1, "O4–H5": 0.98}, "bader_charge_e": -0.53, "bader_charges_e": {"O1": -1.03, "C2": 0.76, "H3": 0.1, "O4": -0.91, "H5": 0.55}, "work_function_eV": {"clean": 5.81, "with_it": 5.5}, "d_band_centre_of_the_bonded_atoms_when_clean_eV": -2.02, "largest_move_of_a_slab_atom_Å": 0.09, "wavenumbers_cm-1": "272i 129 153 222 382 404 433 583 638 873 972 1169 1259 2959 3562", "structure_Å": "O1 0.00 0.00 2.03; C2 -0.10 1.28 1.93; H3 0.17 1.88 2.81; O4 -1.90 1.74 2.06; H5 -2.33 0.93 2.41; Ir(s) 0.26 -0.76 0.08; Ir(s) 0.28 2.00 0.05; Ir(s) -2.47 1.98 0.08"}}, "notes": ["No barrier was sought between the gas and its adsorbed state."], "run_times": ["a search for a fragment's poses with the learned potential PET-MAD (85 atoms): 775 s on 16 vCPUs (Intel Xeon).", "a search for a step's saddles with the learned potential PET-MAD (85 atoms): 743 s on 16 vCPUs (Intel Xeon).", "rev-vdW-DF2 search for a saddle and its ends in our DFT code, with the learned potential PET-MAD choosing the steps (85 atoms): 1,232 s on 16 vCPUs (Intel Xeon).", "rev-vdW-DF2 relaxation of a slab in our DFT code (80 atoms): 58 s on 16 vCPUs (Intel Xeon).", "rev-vdW-DF2 single point on a slab in our DFT code, with a search for lower electronic states, 3 runs (80 to 85 atoms): 42 to 676 s each on 16 vCPUs (AMD EPYC, Intel Xeon).", "r²SCAN+rVV10 single point on a slab in our DFT code, with a search for lower electronic states, 2 runs (80 to 85 atoms): 184 to 374 s each on 16 vCPUs (AMD EPYC, Intel Xeon).", "optB88-vdW single point on a slab in our DFT code, with a search for lower electronic states, 2 runs (80 to 85 atoms): 99 to 153 s each on 16 vCPUs (Intel Xeon).", "RPBE single point on a slab in our DFT code, with a search for lower electronic states, 2 runs (80 to 85 atoms): 84 to 94 s each on 16 vCPUs (Intel Xeon).", "searches for saddles and their ends with a learned potential, and not DFT (85 atoms): 27 s on one shared H100.", "rev-vdW-DF2 force constants of an adsorbate by finite differences in our DFT code (85 atoms): 772 s on 16 vCPUs (AMD EPYC)."]}